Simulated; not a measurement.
{"subject": "a clean grain boundary", "material": "Nb (bcc)", "boundary": "Σ9 (110) twist boundary", "method": "Plane-wave PAW DFT in our DFT code, at 0 K, without vibrations or spin–orbit coupling. The cell is a periodic bicrystal of 117 atoms, with two equivalent boundaries about 15 Å apart. r²SCAN relaxed its atoms (to 0.01 eV/Å, from a shaken start in place of the program's test for saddles) and its third vector, with the other two held at r²SCAN's bulk lattice. The boundary's energy is the bicrystal's excess over the perfect crystal, on the same k-points in the plane. The work of separation is the energy to part one boundary into two faces in the same repeat, so it has no plastic work and no larger reconstruction. The faces are as the cut leaves them, and may keep part of the boundary. r²SCAN relaxed the faces on a coarser mesh, and their energy is on the bicrystal's. The values in PBEsol and RPBE are single points on r²SCAN's structures, scaled evenly to each method's own bulk volume. The bicrystal's mesh has 50 k-points, a Gaussian smearing of 0.15 eV is extrapolated to none, and the smooth cutoff's middle is 450 eV in r²SCAN, 450 eV in PBEsol and 450 eV in RPBE. The search for lower electronic states was on for these energies.", "search": "Potentials only proposed the structures. 4,442 trials, many with annealing, varied the grains' slide and the boundary's number of atoms, in repeats of up to 2 coincidence cells. Most ran on the learned potential NEP89, and the learned potential PET-MAD ranked the best. The first two searches, which were independent, ended on the same energy. r²SCAN relaxed 4 candidates, and this is the lowest that ended soundly, or the simplest within 0.003 J/m² plus 0.7% of it. The cut is the weakest that the potential found among 79 flat and wavy ones.", "lab_check": "This sort missed its lab check, of clean boundaries in metals. The median of three of our higher-energy boundaries stood for a polycrystal. The energies were measured hot, and ours are at 0 K. Works of separation are unchecked.", "our_tests": "These are of samples from all our crystals. Of 62 boundaries searched again, about three times as long and from other seeds, 4 fell by 3 to 5% in energy and no other by over 1%. In 30, grains 1.7 times as thick changed the energy by 1.3% on average (at most 6.5%), and the excess volume by 0.03 Å (10% of its mean). Relaxing 13 again, with no symmetry and the program's own tolerances and test for saddles, left 12 within 0.5%, while one grain of the other transformed. On six, VASP's r²SCAN was within 3% of our DFT code's in the work of separation, and in the energy within 4%, or 0.003 J/m² for a twin of 0.02.", "geometry": {"disorientation_deg": 38.9, "lower_grain's_directions": {"x": "[1-14]", "y": "[2-2-1]"}, "r²SCAN_lattice_constants_A": [3.303, 3.303, 3.303], "in_series": ["twist on (110), at 38.9° (the twist angle)"]}, "boundary_energy_J_m2": {"r²SCAN": 0.555, "PBEsol": 0.61, "RPBE": 0.543}, "work_of_separation_J_m2": {"r²SCAN": 4.26, "PBEsol": 4.43, "RPBE": 3.7}, "agreement": "The methods agree on the sign of the boundary's energy, and span 12% of r²SCAN's value. The methods agree on the sign of the work of separation, and span 17% of r²SCAN's value.", "r²SCAN_plain_faces": {"about": "r²SCAN relaxed the perfect crystal's slab, 14 Å thick or more and in its smallest repeat, at the flat cut on this plane that the potential found weakest. Where the grains' planes differ, it's the mean of their two slabs. The work to those faces is the work of that cleaving less the boundary's energy.", "work_of_cleaving_the_perfect_crystal_J_m2": 4.45, "work_of_separation_to_those_faces_J_m2": 3.89}, "r²SCAN_form": {"about": "A bond joins atoms within 3.99 Å. An atom is disturbed if its nearest shells, of twelve or more atoms, lie, as a root mean square, over a tenth of the shortest bond from their places in either grain. A hole's radius is the distance from its middle to the nearest nucleus. Counts are for one boundary.", "excess_volume_A3_per_A2": 0.11, "repeat_in_coincidence_cells": 1, "repeat's_area_A2": 69.4, "the_boundary's_plane_is": "no mirror or glide plane", "disturbed_atoms_per_nm2": 30.2, "net_bonds_missing_per_nm2": 0.0, "bonds_cut_in_separation_per_nm2": 51.8, "shortest_distances_A": {"bicrystal": {"Nb–Nb": 2.77}, "bulk": {"Nb–Nb": 2.86}}, "roomiest_hole's_radius_A": {"bicrystal": 1.98, "bulk": 1.85}}, "r²SCAN_sites": {"about": "The 9 most disturbed of the boundary's unlike sites, and then the bulk's.", "columns": ["element", "height_over_the_boundary_A", "in_each_repeat", "bonds", "shortest_bond_A", "mean_bond_A", "voronoi_volume_A3", "bader_charge_e"], "rows": [["Nb", 0.0, 1, 14, 2.81, 3.12, 18.2, -0.09], ["Nb", 0.0, 2, 14, 2.83, 3.09, 18.7, 0.04], ["Nb", 0.0, 2, 14, 2.77, 3.09, 18.5, 0.01], ["Nb", 0.05, 4, 14, 2.8, 3.11, 18.4, -0.06], ["Nb", 2.39, 4, 14, 2.8, 3.08, 18.3, -0.01], ["Nb", 2.37, 4, 14, 2.83, 3.07, 18.4, 0.04], ["Nb", 2.39, 4, 14, 2.81, 3.06, 18.3, 0.05], ["Nb", 2.41, 4, 14, 2.78, 3.08, 18.0, -0.04], ["Nb", 2.45, 2, 14, 2.8, 3.08, 17.9, -0.05], ["Nb", "bulk", null, 14, 2.86, 3.05, 18.0, 0.0]]}, "r²SCAN_other_forms": [{"repeat_in_coincidence_cells": 1, "boundary_energy_J_m2": 0.565, "excess_volume_A3_per_A2": 0.1}, {"repeat_in_coincidence_cells": 2, "boundary_energy_J_m2": 0.566, "excess_volume_A3_per_A2": 0.1}], "r²SCAN_structure": {"about": "The relaxed bicrystal, in Cartesian Å. One boundary lies at z = 15.29, and the other at about -1.", "cell": [[7.008, 4.955, 0.0], [-7.008, 4.955, 0.0], [-0.752, 1.107, 30.578]], "atoms": ["Nb -5.15 5.45 1.20", "Nb 3.58 5.01 1.20", "Nb -1.09 1.73 1.22", "Nb 1.21 3.36 1.22", "Nb -0.48 8.73 1.22", "Nb -2.79 7.10 1.22", "Nb 0.41 6.05 1.23", "Nb -1.97 4.42 1.23", "Nb 2.72 7.71 1.28", "Nb 0.40 1.11 3.55", "Nb 5.05 4.40 3.55", "Nb 1.93 5.49 3.55", "Nb -3.49 4.97 3.55", "Nb -0.42 3.85 3.56", "Nb -1.15 6.61 3.56", "Nb 2.72 2.75 3.56", "Nb -2.74 2.21 3.56", "Nb 1.17 8.26 3.56", "Nb 1.17 3.31 5.88", "Nb 3.50 4.96 5.88", "Nb -1.17 1.65 5.88", "Nb -0.40 8.81 5.88", "Nb -2.73 7.15 5.89", "Nb -5.07 5.51 5.89", "Nb -1.94 4.41 5.89", "Nb 0.39 6.05 5.89", "Nb 2.73 7.71 5.89", "Nb -2.73 2.20 8.22", "Nb 5.07 4.40 8.23", "Nb -0.39 3.86 8.23", "Nb 1.94 5.51 8.23", "Nb 2.73 2.76 8.23", "Nb 1.17 8.26 8.23", "Nb 0.40 1.10 8.23", "Nb -3.50 4.96 8.24", "Nb -1.17 6.60 8.24", "Nb -1.17 1.65 10.55", "Nb -2.72 7.16 10.56", "Nb 2.74 7.70 10.56", "Nb 1.15 3.30 10.56", "Nb 0.42 6.06 10.56", "Nb 3.49 4.94 10.56", "Nb -1.93 4.42 10.57", "Nb -5.05 5.51 10.57", "Nb -0.40 8.80 10.57", "Nb -2.72 2.20 12.84", "Nb -0.41 3.86 12.88", "Nb 1.97 5.49 12.88", "Nb 2.79 2.81 12.90", "Nb 0.48 1.18 12.90", "Nb -1.21 6.55 12.90", "Nb 1.09 8.18 12.90", "Nb -3.58 4.90 12.92", "Nb 5.15 4.46 12.92", "Nb -1.44 1.46 15.24", "Nb 3.02 7.90 15.24", "Nb 0.79 3.16 15.29", "Nb 0.79 9.64 15.29", "Nb 3.34 4.68 15.29", "Nb -1.76 4.68 15.29", "Nb 0.79 6.20 15.29", "Nb -3.99 6.42 15.34", "Nb -1.44 7.90 15.34", "Nb 5.16 4.90 17.66", "Nb -3.58 4.46 17.66", "Nb -5.92 6.14 17.68", "Nb 0.49 8.18 17.68", "Nb -1.22 2.81 17.68", "Nb 2.80 6.55 17.68", "Nb 1.98 3.87 17.70", "Nb -0.40 5.50 17.70", "Nb -2.72 7.16 17.74", "Nb 1.97 8.80 20.01", "Nb -0.39 10.47 20.01", "Nb -1.92 4.94 20.01", "Nb 1.15 6.06 20.01", "Nb 3.50 4.42 20.01", "Nb -4.25 6.61 20.02", "Nb -1.17 7.71 20.02", "Nb 0.43 3.31 20.02", "Nb 4.30 7.16 20.02", "Nb -5.83 6.06 22.34", "Nb -2.71 7.16 22.35", "Nb 0.41 8.26 22.35", "Nb 2.75 6.61 22.35", "Nb -0.38 5.51 22.35", "Nb -1.16 2.76 22.35", "Nb -3.50 4.41 22.35", "Nb 1.96 3.86 22.35", "Nb 5.08 4.96 22.35", "Nb 1.96 8.81 24.67", "Nb -1.18 7.71 24.68", "Nb 0.42 3.31 24.68", "Nb 3.50 4.41 24.68", "Nb -4.25 6.60 24.68", "Nb -1.91 4.96 24.68", "Nb 1.16 6.07 24.69", "Nb -0.37 10.46 24.69", "Nb 4.29 7.17 24.69", "Nb 1.96 3.86 26.96", "Nb -0.35 5.52 27.00", "Nb -2.73 7.15 27.00", "Nb -3.55 4.47 27.01", "Nb 0.47 8.20 27.02", "Nb -1.84 9.83 27.02", "Nb -1.24 2.84 27.02", "Nb -5.91 6.12 27.03", "Nb 2.83 6.55 27.03", "Nb 0.69 3.12 29.36", "Nb 3.24 4.60 29.36", "Nb 1.01 6.33 29.40", "Nb -1.54 4.81 29.40", "Nb 5.47 6.34 29.41", "Nb -4.09 6.34 29.41", "Nb -1.54 7.86 29.41", "Nb 3.24 8.07 29.45", "Nb 0.69 9.56 29.45"]}, "notes_on_the_results": {"doubts": ["In r²SCAN the cleaved cell is spin-polarised."]}, "run_times": ["search for the boundary's low forms, on the learned potential NEP89 (in LAMMPS) and the learned potential PET-MAD, 2 runs: 1,129 to 1,145 s each on 16 vCPUs (AMD EPYC, Intel Xeon).", "r²SCAN relaxation of the bulk, in our DFT code (1 atoms): 16 s on 16 vCPUs (AMD EPYC).", "r²SCAN relaxation of one form of the boundary, with single points of it and of the perfect crystal, in our DFT code, 3 runs (117 atoms): 709 to 3,757 s each on 16 vCPUs (Intel Xeon).", "r²SCAN relaxation of one form of the boundary, with single points of it and of the perfect crystal, in our DFT code (216 atoms): 1,831 s on 32 vCPUs (Intel Xeon).", "r²SCAN single points of the bicrystal and the perfect crystal, in our DFT code, 3 runs (117 to 216 atoms): 104 to 147 s each on one H100.", "search for the weakest cut, on the learned potential PET-MAD (117 atoms): 146 s on 16 vCPUs (AMD EPYC).", "r²SCAN relaxation and single point of the cleaved cell, in our DFT code (117 atoms): 173 s on one H100.", "PBEsol relaxation of the bulk, in our DFT code (1 atoms): 12 s on 16 vCPUs (AMD EPYC).", "PBEsol single points of the bicrystal and the perfect crystal, in our DFT code (117 atoms): 59 s on one H100.", "PBEsol single point of the cleaved cell, in our DFT code (117 atoms): 32 s on one H100.", "RPBE relaxation of the bulk, in our DFT code (1 atoms): 12 s on 16 vCPUs (AMD EPYC).", "RPBE single points of the bicrystal and the perfect crystal, in our DFT code (117 atoms): 61 s on one H100.", "RPBE single point of the cleaved cell, in our DFT code (117 atoms): 41 s on one H100.", "search for the perfect crystal's weakest flat cut, on the learned potential PET-MAD (6 atoms): 15 s on 8 vCPUs (AMD EPYC).", "r²SCAN relaxation and single point of the cleaved cell, in our DFT code (6 atoms): 136 s on 8 vCPUs (AMD EPYC)."]}